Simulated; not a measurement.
{"formula": "MoNi12Zn3", "space_group": "P4/mmm", "property": "orbital make-up of the electronic states", "method": {"name": "r²SCAN, with Löwdin's projections of the states", "program": "our DFT code", "known_error": "In our tests on 61 crystals, our DFT code and VASP agreed within 0.05 eV on a centre and 1 point on a share nine times in ten, but another choice of orbitals often changes a share by 10 to 60% of itself, and typically moves a centre by 0.1 eV, or by 0.3 for an early metal's d and 0.7 for a metal's p."}, "notes": ["Our DFT code projects the states on free atoms' orbitals, made orthogonal by Löwdin's method, and our own script averages over energy, so counts and shares are approximate.", "A shell's centre is the mean energy of the middle 80% of its filled states, over all its element's atoms, and its marks are the means around their 10% and 90% points. Its count includes its share of the bonds, so a formally empty shell has one too.", "In our tests against measurement (in arXiv:1505.05245 and arXiv:2007.11150), r²SCAN put the d states of Zn and Cd 1.6 to 3.2 eV too high.", "Energies are from the Fermi level, and states are counted down to −12 eV, or −17 for Mo 4d and Zn 3d. A shell may have gaps between its marks, so its centre is a mean and needn't be a level. Weight in a distant band can pull a mark far out, and the centre too.", "Densities of states are of both spins, and are converged to about 5%, except beside narrow peaks and in dips. Those at the Fermi level are averaged over about 0.1 eV, so beside a steep edge they take in its tail.", "The rest of the states lies in shells that aren't named, such as most elements' outer s, or in no orbital, as between the atoms. Most metals' empty p shells aren't projected on, so their neighbours' counts and shares take in part of that weight.", "The remaining notes are on the crystal's structure and ground state.", "r²SCAN can give a metal moments that are too large, or that the real one lacks, and can choose the wrong order."], "caution": "The crystal's structure or ground state is in some doubt; see the notes after the results.", "values": {"filled_shells": {"Mo 4d": {"electrons_per_atom": 5.4, "centre_eV": -3.77, "lower_mark_eV": -5.6, "upper_mark_eV": -1.2}, "Ni 3d": {"electrons_per_atom": 8.9, "centre_eV": -2.02, "lower_mark_eV": -3.9, "upper_mark_eV": -0.7}, "Zn 3d": {"electrons_per_atom": 10.0, "centre_eV": -7.27, "lower_mark_eV": -7.5, "upper_mark_eV": -6.5}}, "states_at_the_fermi_level_per_eV_per_atom": 0.61, "mean_states_per_eV_per_atom_in_ranges_from_the_fermi_level": {"−1.5 to 0 eV": 1.79, "−0.3 to 0 eV": 0.61, "0 to 0.3 eV": 0.65, "0 to 1.5 eV": 0.61}, "shares_at_the_fermi_level_percent": {"Ni 3d": 77, "Mo 4d": 7, "Zn 3d": 1, "the rest": 15}, "states_at_the_fermi_level_per_eV_per_atom_of_its_element": {"Mo 4d": 0.7, "Ni 3d": 0.62, "Zn 3d": 0.016}}, "structure": {"cell": {"a": 3.552, "c": 14.129}, "sites": [["Mo", "1a", 0, 0, 0], ["Ni", "1c", 0.5, 0.5, 0], ["Ni", "1d", 0.5, 0.5, 0.5], ["Ni", "2h", 0.5, 0.5, 0.251], ["Ni", "4i", 0, 0.5, 0.1253], ["Ni", "4i", 0, 0.5, 0.3757], ["Zn", "1b", 0, 0, 0.5], ["Zn", "2g", 0, 0, 0.253]], "relaxed_in": "r²SCAN", "starting_structure": "a calculated one from the Alexandria database"}, "ground_state": {"method": "r²SCAN", "program": "our DFT code", "energy_above_hull_meV_per_atom": 12, "magnetic_order": "antiferromagnetic", "kind_of_order_is_decided_in_this_method": false}, "notes_on_the_results": {"notes": ["Within 1.5 eV of the Fermi level the density of states, per eV and atom and averaged over about 0.1 eV, is highest (2.65) at −1.25 eV. Within 1.5 eV of the Fermi level it is lowest (0.37) at the upper end of that range.", "The remaining notes are on the crystal's structure and ground state.", "The magnetic order is undecided, since the lowest states are too close to rank with confidence."]}, "run_times": {"this_property": ["Our DFT code, r²SCAN single point with density of states (32 atoms, 300 k-points, 1,083-point k-mesh for the density of states, spin-polarised): 3.2 min on 16 vCPUs (AMD EPYC)."]}}